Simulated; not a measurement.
{"defect": "a dangling bond on Si, backed by three Si", "passivant": "OH", "place": "0.9 Å into the Si from interface 1, the upper (001) face of Si under Al₂O₃", "stack": "Al₂O₃ on Si(001)", "series": ["one dangling bond's passivants (at H108, a dangling bond on Si, backed by three Si) in a stack of Al₂O₃ on Si(001), by the passivant", "OH on the dangling bonds in a stack of Al₂O₃ on Si(001)"], "model": "The clean cell has 255 atoms and is 10.9 × 10.9 Å in the plane. It repeats 17 Å of Si and 15 Å of amorphous Al₂O₃, with no vacuum. The cell is a periodic stack of 17 Å of Si(001), at its own r²SCAN lattice in the plane, and 15 Å of amorphous Al₂O₃, of about 3.2 g/cm³. The channel's two faces have 24 Si–O and 4 Si–H bonds, and 2 Si–Si between their own atoms. The film has just enough oxygen to close every shell. The learned potentials NEP89 and PET-MAD melted the film and cooled it over about 110 ps, with restraints that kept the faces' chosen bonds, the layers and a small dipole, and kept it from crystallising. It was chosen from several such quenches for a clean gap and a weak field in the channel, in r²SCAN. r²SCAN made and undid 12 defects in it, to let it settle, and relaxed its atoms and its period. A real interface has many local structures, and this is only one model. The disorder of so small a cell leaves a built-in field of about 0.7 V/nm in the film, in HSE06, which shifts its levels with depth.", "method": "Plane-wave PAW DFT in our DFT code, with waves that fade out about a cutoff of 510 eV and end at 561, the one k-point (¼, ¼, ¼) and 0.01 eV of Gaussian smearing. The meta-GGA r²SCAN and the screened hybrid HSE06 each relaxed all the atoms, at a fixed lattice. The learned potential PET-MAD, which knows no charge, relaxed 12 starts of the bare defect and 54 with the passivant, and proposed their forms. Rough neutral single points, and then the relaxed states' orbitals, suggested which charges could be stable with the Fermi level between about -1.6 and 2.7 eV on HSE06's scale below. No charge past ±4 was tried, nor past ±2 in a cell that differs from the clean one only by an O atom or an added H. r²SCAN relaxed the likeliest forms, and any that were built by rule, with the charge +1, 0 or −1 when bare and 0 with the passivant. In each charge that the passivated one held, it also relaxed any new form among the lowest two that another learned potential found from those forms and 32 or more distortions. For the passivated defect that search had two rounds, whose starts and forms are counted together, repeats included. The second had more and other distortions, and handed up to twice as many forms to r²SCAN. HSE06 relaxed the lowest of them, and further starts. Each charge's lowest state was then solved again with a free spin and a search for lower electronic states. A charge counts only if it stays at the defect, and its periodic images are removed by this study's own solution of Komsa and Pasquarello's model for layered dielectrics. The single points are only of the charges that HSE06 holds. So small a cell can't show a shallow level. A layer's band edges are calculated apart, in the same functional on a k-mesh, and lined up by the potential at its inner atoms. They are the bulk material's, and lack a thin layer's confinement, though a monolayer's are those of the lone sheet. A crystal's have r²SCAN's shift from spin–orbit coupling, which nothing else has, and a glass's lie in the tails of its bands. No energy has vibrations or temperature.", "known_errors": "Against 10 measured activation energies of H₂'s reaction with dangling bonds and of the H's loss, with zero-point terms, HSE06 was 0.35 eV off on average (16% of their size). That missed our marks, but beat predicting no change between like cases. The others' mean misses were: HISS 0.36 eV (17%), r²SCAN 0.39 eV (18%). At the Si and Ge of a channel, its barriers counted from H₂ in the gas were on average 0.33 eV too low (21%), and its energies to free an H atom 0.48 eV too high (18%). Some of the measured barriers count from H₂ dissolved in the oxide, which could move that first error by 0.1 eV (6%) either way. Those are all in Si, SiGe, SiC or SiO₂, and no other material's, passivant's or step's energy was checked. r²SCAN's anharmonic X–H stretches were on average 2.6% from 12 measured ones, some of them on free surfaces. That failed our check, as it did no better between like cases than predicting no change. Against 10 measured levels of dangling bonds at Si and SiC under SiO₂, HSE06 was 0.58 eV off on average (28% of the gap). That failed our check, as it did no better between like cases than predicting no change. On Si its +1/0 levels were on average 0.31 eV too low (28%), and its 0/−1 levels 0.13 eV too high (12%). On SiC those of a C adatom over a second-layer C, which may not be the measured centre, were 2.01 eV too high (62%). Against 46 measured levels of main-group defects in bulk crystals, placed in the middle of such stacks' channels, HSE06 gave a value for 43, and was 0.13 eV off on average (7% of the gap). That missed our marks, but beat predicting no change between like cases. Against 24 measured levels of transition metals placed likewise, HSE06 was 0.18 eV off on average (13% of the gap). That passed our check. Against 9 measured levels in insulators, which are less surely assigned, HSE06 gave a value for 7, and was 0.54 eV off on average (8% of the insulator's calculated gap), mostly too low. That missed our marks, but beat predicting no change between like cases. Against 36 measured valence offsets at insulators, HSE06 was 0.73 eV off on average (36% of their size), mostly too low. That missed our marks, but beat predicting no change between like cases. HSE06's isotropic hyperfine couplings were a median of 22% from 9 measured ones. That missed our marks, but beat predicting no change between like cases. This stack's HSE06 barrier for holes from Si into amorphous Al₂O₃, as a mean over its interfaces, is 0.44 eV (14%) under the median of 4 laboratories' measurements, which span 0.8 eV. This stack's HSE06 barrier for electrons from the valence edge of Si into amorphous Al₂O₃, as a mean over its interfaces, is 0.74 eV (22%) under the median of 2 laboratories' measurements. A 4×4 k-mesh moved r²SCAN's formation energies of seven defects by up to 0.03 eV (about 1%) in a stack on Si that is 12 Å wide, and a Si vacancy's by 0.18 eV (about 5%) in one of 11 Å. The search for forms had one round unless the method says two, and it can miss a lower one, above all in a glass. After one round, a harder search put some charge over 0.1 eV lower in r²SCAN in 18 of 70 random defects, by 0.55 eV on average (19% of those formation energies) and up to 1.3. After two, a third round did so in 8 of 50 others, by 0.47 eV on average (23% of those formation energies) and up to 1.0. A state with fewer than two unpaired electrons had our DFT code's light search for lower electronic states, and its standard one lowered none of 180 such states. In 139 defects, VASP's r²SCAN levels on the same structures differed by 0.02 eV on average (0.8% of the first layer's HSE06 gap). In 73 cases drawn at random, a wider search from another seed found a passivated form over 0.1 eV lower in r²SCAN for 21, by up to 3.44 eV (74% of its binding energy). In 69 cases, VASP's r²SCAN binding energy on the same structures differed by 0.03 eV on average (0.5%).", "notes": ["The stack was built round an H atom at this site, so a larger passivant may have less room than one that was there as the insulator grew.", "In each charge the search preferred forms in which the passivant stays as a cap on that atom. One with other bonds can be lower.", "In HSE06 the passivant isn't only a cap, as it also bonds to other atoms: in charge 0, Al127. Such a charge's energies aren't those of one bond.", "With the passivant: No other charge was run, as no form had an orbital at the defect that could take one in that range. This cell can't show a shallow level.", "With the passivant: The defect may have further levels in its own layer's wider gap, since a charge whose orbital lies in the bands of Si can't be kept on it here.", "With the passivant: In charge 0 it lies 0.3 Å into the amorphous Al₂O₃ from interface 1, the upper (001) face of Si under Al₂O₃."], "conventions": "Edges, levels and orbitals count from each functional's own valence edge of Si, where that layer comes nearest to the bare defect. A built-in field makes that edge vary with depth, which moves any energy that changes the charge. A binding energy is what it takes to remove the passivant, and a reaction energy is negative where passivation gives energy off. An energy at an edge or at mid-gap has the Fermi level there in Si, and each defect in its lowest held charge. Atoms keep their numbers in the clean stack, added ones follow those, and z runs across the layers. Each near atom is at its periodic image nearest the defect, so a bond may cross the cell's edge. An IAO charge is an atom's charge in our DFT code's intrinsic atomic orbitals.", "band_edges_eV": {"HSE06": {"Si": {"valence": 0.0, "conduction": 1.13}, "amorphous Al₂O₃": {"valence": -2.19, "conduction": 3.25}}, "HISS": {"Si": {"valence": 0.0, "conduction": 1.41}, "amorphous Al₂O₃": {"valence": -2.62, "conduction": 3.89}}, "TASK": {"Si": {"valence": 0.0, "conduction": 1.0}, "amorphous Al₂O₃": {"valence": -1.85, "conduction": 4.27}}, "r²SCAN": {"Si": {"valence": 0.0, "conduction": 0.76}, "amorphous Al₂O₃": {"valence": -1.59, "conduction": 2.78}}, "G₀W₀ from HSE06, in the bulk crystal, on HSE06's scale, with no like correction to the defect's levels": {"known_error": "G₀W₀'s edges aren't shown to be better than the hybrids'. It has no vertex terms or vibrations, its gap of Si is 1.41 eV, or 26% over the 1.12 measured at room temperature, and a start from r²SCAN made seven crystals' gaps 6 to 15% narrower.", "Si": {"valence": -0.55, "conduction": 0.86}}}, "binding_energy_eV": {"against a free OH radical": {"with both in charge 0": {"HSE06": 4.52, "HISS": 4.64, "r²SCAN": 4.61}, "at the valence edge": {"HSE06": 4.47, "HISS": 4.47, "r²SCAN": 4.61}, "at mid-gap": {"HSE06": 4.52, "HISS": 4.64, "r²SCAN": 4.61}, "at the conduction edge": {"HSE06": 3.98, "HISS": 4.1, "r²SCAN": 4.23}}}, "reaction_energy_at_mid-gap_eV": {"exchanging atoms with O₂ molecules and H₂ molecules": {"HSE06": -4.13, "HISS": -4.41, "r²SCAN": -4.16}, "from H₂O, giving off 1/2 H₂": {"HSE06": -1.51, "HISS": -1.65, "r²SCAN": -1.67}}, "effect on the gap of Si": {"bare, it has a deep level in the gap; with the passivant, it is neutral across the gap": ["HSE06", "HISS", "r²SCAN"]}, "lowest_held_charges_as_the_Fermi_level_rises_through_that_gap": {"bare": {"HSE06": ["+1", "0", "−1"], "HISS": ["+1", "0", "−1"], "TASK": ["0", "−1"], "r²SCAN": ["0", "−1"]}, "passivated": {"HSE06": ["0"], "HISS": ["0"], "r²SCAN": ["0"]}}, "charge_transition_levels_eV": {"bare": {"+1/0": {"HSE06": 0.05, "HISS": 0.17, "TASK": -0.16, "r²SCAN": -0.2}, "0/−1": {"HSE06": 0.59, "HISS": 0.87, "TASK": 0.46, "r²SCAN": 0.38}}, "passivated": "No deep level was found."}, "agreement_of_the_functionals": {"spread_of_the_binding_energy_at_mid-gap": "0.12 eV, or 3% of HSE06's binding energy", "all_give_the_reaction_with_the_elements_one_sign": true, "all_give_one_effect_on_the_gap": true}, "bare_at_mid-gap_in_HSE06": [{"charge": "0", "net_spin_moment_mu_B": 1, "atoms": [{"atom": "Si97", "bonds_angstrom": {"Si91": 2.3, "Si94": 2.311, "Si98": 2.374}, "bond_angles_degrees": [106.4, 109.3, 120.7], "iao_charge": -0.02, "iao_charge_in_the_clean_stack": 0.07}], "largest_move_of_a_host_atom_angstrom": {"within 5 Å": 0.16, "beyond": 0.05}, "hirshfeld_spins": {"Si97": 0.46}, "hyperfine_couplings_MHz": [{"atom": "Si97", "isotope": "Si-29", "isotropic": -177.2, "principal_values": [-306.4, -113.3, -111.9]}, {"atom": "O216", "isotope": "O-17", "isotropic": -36.9, "principal_values": [-51.9, -29.6, -29.2]}, {"atom": "Si98", "isotope": "Si-29", "isotropic": -29.4, "principal_values": [-39.1, -25.6, -23.6]}, {"atom": "Al127", "isotope": "Al-27", "isotropic": 11.4, "principal_values": [9.0, 9.0, 16.2]}], "localised_orbitals": [{"eV": -0.29, "spin": "up", "filling": 1.0, "share_on_the_near_atoms": 0.63, "largest_shares": {"Si97": 0.28}}, {"eV": 1.05, "spin": "down", "filling": 0.0, "share_on_the_near_atoms": 0.71, "largest_shares": {"Si97": 0.32, "Si98": 0.06}}], "included_correction_for_periodic_images_eV": 0.0}], "passivated_in_HSE06": [{"charge": "0", "net_spin_moment_mu_B": 0, "atoms": [{"atom": "O256", "bonds_angstrom": {"H257": 0.986, "Si97": 1.7, "Al127": 1.942}, "bond_angles_degrees": [110.1, 118.4, 119.1], "iao_charge": -0.74}, {"atom": "H257", "bonds_angstrom": {"O256": 0.986}, "iao_charge": 0.4}, {"atom": "Si97", "bonds_angstrom": {"O256": 1.7, "Si94": 2.309, "Si91": 2.315, "Si98": 2.395}, "bond_angles_degrees": [99.7, 105.8, 106.8, 108.2, 110.1, 123.5], "iao_charge": 0.46, "iao_charge_in_the_clean_stack": 0.07}], "new_bonds_angstrom": {"Si97–O256": 1.7, "Al127–O256": 1.94, "Al137–O216": 2.06, "O256–H257": 0.99}, "largest_move_of_a_host_atom_angstrom": {"within 5 Å": 0.45, "beyond": 0.15}, "included_correction_for_periodic_images_eV": 0.0, "near_atoms_angstrom": {"O256": [0.21, -0.17, 0.42], "H257": [-0.69, 0.03, 0.8], "Si97": [0.48, 0.15, -1.22], "Al127": [1.59, 0.28, 1.72], "Si94": [-1.38, 1.21, -2.07], "O205": [0.44, 1.58, 2.28], "O245": [-2.0, 0.19, 1.98], "O109": [2.12, 1.85, 0.62], "Si98": [2.17, 1.83, -1.03], "O216": [1.89, -1.49, 1.88], "Si91": [1.47, -1.69, -2.23], "Al169": [-1.03, 1.19, 3.12], "O115": [-2.32, -2.55, 0.81], "O139": [-0.6, -1.66, 3.18], "Al249": [-2.18, -1.73, 2.37], "Si102": [-2.92, 2.31, -0.53], "O107": [-3.87, 0.93, -0.08], "O113": [-2.62, 2.92, 0.9], "Al202": [-3.79, 0.47, 1.82], "Si81": [-0.02, 2.49, -3.52], "Si82": [2.89, -0.34, -3.51]}}], "hydrogen's_vibrations_in_r²SCAN": {"charge": "0", "stretches_with_only_that_bond's_atoms_moving_per_cm": [{"bond": "O256–H257", "length_angstrom": 0.991, "with_H": {"harmonic": 3188, "anharmonic_fundamental": 2830}, "with_D": {"harmonic": 2321, "anharmonic_fundamental": 2135}}]}, "higher_forms_with_the_passivant": {"charge 0": {"HSE06": [{"eV_higher": 0.08, "net_spin_moment_mu_B": 0, "new_bonds_angstrom": {"Si97–O256": 1.68, "Al127–O256": 1.93, "O256–H257": 1.0}}], "r²SCAN": [{"eV_higher": 0.11, "net_spin_moment_mu_B": 0, "new_bonds_angstrom": {"Si97–O256": 1.69, "Al127–O256": 1.94, "O256–H257": 1.0}}]}}, "run_times": ["r²SCAN relaxation in our DFT code, 11 runs (254 to 256 atoms): 63 to 493 s each on 16 vCPUs (AMD EPYC, AMD EPYC 9755, Intel Xeon, Intel Xeon 6975P-C).", "search of the defect's forms with the learned potential PET-MAD, 3 runs (254 to 256 atoms): 288 to 605 s each on 16 vCPUs (AMD EPYC).", "r²SCAN single point with a search for lower states in our DFT code, 5 runs (254 to 256 atoms): 123 to 473 s each on 16 vCPUs (AMD EPYC, Intel Xeon, Intel Xeon 6975P-C).", "r²SCAN rough single points on the proposed forms in our DFT code, 3 runs (254 to 256 atoms): 81 to 254 s each on 16 vCPUs (Intel Xeon).", "HSE06 relaxation in our DFT code, 3 runs (255 to 256 atoms): 289 to 738 s each on 16 vCPUs (AMD EPYC, AMD EPYC 9755, Intel Xeon 6975P-C).", "HSE06 single point with a search for lower states in our DFT code, 2 runs (255 to 256 atoms): 433 to 747 s each on 32 vCPUs (AMD EPYC, Intel Xeon).", "HSE06 relaxation in our DFT code, 3 runs (254 atoms): 13 to 22 s each on one H200.", "HSE06 single point with a search for lower states in our DFT code, 3 runs (254 atoms): 31 to 35 s each on one H200.", "HISS single point with a search for lower states in our DFT code, 3 runs (254 atoms): 47 to 60 s each on one H200.", "HISS single point with a search for lower states in our DFT code, 2 runs (255 to 256 atoms): 512 to 1,412 s each on 32 vCPUs (AMD EPYC, Intel Xeon).", "TASK single point with a search for lower states in our DFT code, 4 runs (254 to 255 atoms): 87 to 494 s each on 16 vCPUs (AMD EPYC, Intel Xeon).", "relaxations with a learned potential, and not DFT, 2 runs (256 atoms): 7 to 13 s each on one shared H100.", "r²SCAN displacements of hydrogen in our DFT code (256 atoms): 447 s on 16 vCPUs (Intel Xeon)."]}